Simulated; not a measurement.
{"formula": "Zr3Si", "space_group": "Pnma", "property": "optical response and colour of a metal", "method": {"name": "r²SCAN", "program": "dft", "known_error": "In our tests on 21 metals, its reflectance near 633 nm missed the measured one by 4 percentage points in the median, but by 19 to 28 in copper, TiN and AuAl₂, and in an earlier test by 38 in VN."}, "notes": ["The spectrum is that of independent particles, without local fields or spin–orbit coupling. The free electrons' damping isn't calculated, but taken as 0.1 eV. The transitions between bands are smeared by 0.1 eV, and their lifetimes, which would smooth peaks and dips, are left out.", "A reflectance is a flat surface's at normal incidence, and the colour is that of its mirror reflection in daylight. They and ε are means over polarisations. The film is free-standing and has that mean ε, and the sunlight is AM1.5G. The sphere is far smaller than the wavelength, and a value for a range is a mean over photon energy.", "The lowest plasmon is taken as the first energy at which ε₁ rises through zero with an ε₂ under 2, or under 5 if that zero is sharp. The strongest peak of energy loss can lie far higher. Over 8 eV ε₁ often grazes zero, so the plasmon can be many eV wide, and another zero could have counted. Its energy hasn't been tested against measurement."], "structure": {"cell": {"a": 6.999, "b": 8.517, "c": 5.612}, "sites": [["Zr", "4c", 0.0246, 0.25, 0.1193], ["Zr", "8d", 0.1856, 0.0426, 0.6383], ["Si", "4c", 0.3872, 0.25, 0.9145]], "relaxed_in": "r²SCAN", "starting_structure": "a calculated one from the Alexandria database"}, "values": {"unscreened_plasma_energy_of_free_electrons_eV": 2.32, "least_unscreened_plasma_energy_over_polarisations_eV": 1.91, "polarisation_of_plasmon_and_onset": "along b", "lowest_plasmon_eV": 16.69, "interband_onset_eV": null, "reflectance_percent": {"450 nm": 50, "550 nm": 53, "633 nm": 54, "650 nm": 54}, "permittivity_at_633_nm": {"ε1": 0.81, "ε2": 21}, "interband_ε2": {"0.5 eV": 64, "0.75 eV": 46, "1 eV": 37, "1.25 eV": 28, "1.5 eV": 27, "2 eV": 21, "3 eV": 14, "5 eV": 8.9}, "colour_CIELAB": {"L*": 78, "a*": 0, "b*": 3, "C*": 3}, "sunlight_absorbed_by_an_opaque_piece_percent": 44, "daylight_through_a_10_nm_film_percent": 23, "width_of_hyperbolic_range_eV": 0.0, "absorption_of_a_small_sphere_in_water_um2_per_um3": {"400 to 700 nm": 15, "700 to 1350 nm": 4.9}, "mean_interband_ε2_from_800_to_2500_nm": 38}, "ground_state": {"method": "r²SCAN", "program": "dft", "energy_above_hull_meV_per_atom": 69, "magnetic_order": "none"}, "notes_on_the_results": {"notes": ["The free electrons' plasma energy is 2.32 eV (2.4 along a, 2.6 along b and 1.9 along c). The plasmon is given for light polarised along b, where the crystal conducts best. That polarisation's ε₁ first rises through zero at 1.14 eV, but with an ε₂ of 27 that is too damped to count as a plasmon. The lowest zero that is sharp, or has little loss, is the plasmon at 16.69 eV.", "For light polarised along b, the ε₂ of the transitions between bands is already over 1 at 0.3 eV, the lowest energy that is looked at, so no onset is given. A clear window, in which it stays under 1 just above the plasmon, is looked for only where the plasmon lies under 5 eV.", "The absorption of a small sphere of it in water has no strong, clear peak between 0.5 and 5 eV, but rises to 55 μm² per μm³ by 5 eV. The sphere's plasmon needs ε₁ near −3.5 and a small ε₂.", "From 2.07 eV to 3.24 eV, ε₁ is negative for one polarisation and positive for another, and that is the widest of several such stretches. But to count as hyperbolic it has to be larger in size than ε₂ in both, and no such range is 0.05 eV wide. Within that stretch it comes nearest at 2.88 eV, where ε is −0.01 + 13i along a, 1.6 + 15i along b and −3.7 + 17i along c.", "The remaining notes are on the crystal's structure and ground state.", "Another structure of this formula, one from the Materials Project in space group P4_2/n, lies 45 meV per atom below the crystal."]}, "run_times": {"this_property": ["r²SCAN single point with independent-particle optics (16 atoms, 180 k-points, 90-point k-mesh for the optics, 238 bands, k·p interpolation between the k-points): 3.1 min on 4 vCPUs (AMD EPYC)."]}}